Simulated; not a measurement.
{"property": "hyperfine couplings of a paramagnetic defect, as ESR and ENDOR would see them", "host": "4H-SiC", "formula": "SiC", "defect": "Cl on a site of C next to a vacancy of Si", "symbol": "Cl_C–v_Si", "charge": 0, "spin_S": "1/2", "lies_on": "the hexagonal site of C and the quasi-cubic site of Si", "method": "Every coupling is calculated by DFT, and not measured, in the plane-wave PAW program VASP 6.6.1 (a patched build), with the tensors as in Szász, Hornos, Marsman and Gali (Phys. Rev. B 88, 075202). Each is under its method's name: the screened hybrid HSE06; DD-PBE0, an unscreened hybrid with a share of 1/ε∞ = 0.151 of exact exchange (with ε∞ from r²SCAN in our DFT code); the meta-GGA r²SCAN; or the GGA PBEsol. With less exact exchange a trapped carrier tends to spread further. The cell has 160 sites, on r²SCAN's lattice from our DFT code, with the Γ point alone, a cutoff of 400 eV and the PAW files C, Cl_GW and Si_GW. The starting structure and the spin came from an earlier search over sites, shapes and spins, in r²SCAN and HSE06 in our DFT code. HSE06 relaxed it at that spin, aiming at forces under 0.05 eV/Å. Each method was then made self-consistent at that one structure and spin, from HSE06's orbitals. To show the one k-point's error, which is probably smaller in the hybrids, PBEsol was also run on a 2×2×2 Monkhorst–Pack mesh. The contact term includes VASP's perturbative term for the core's polarisation at C, which VASP finds with a GGA's potential in every method. It leaves out the frozen core's polarisation at Cl and Si. The calculation is scalar-relativistic, with no spin–orbit coupling, and so has no g shift and no orbital term. It has no vibrations either. Nuclear spins, moments and abundances are from EasySpin's table, after Stone (IAEA INDC(NDS)-0658 and 0650).", "lab_check": "For nuclei other than transition-metal guests' own, the method passed its check against 73 measured couplings of 45 centres: HSE06's median error in a coupling's size was 7%, with 65 within 30%. DD-PBE0's was 7%, r²SCAN's 10% and PBEsol's 19%. HSE06's median error in 16 measured quadrupole couplings' sizes was 8%, and 58 of 71 centres had the point group of their source's model. Signs weren't checked, and many of the measured values were read from abstracts or from others' tables. Another 8 measured centres have no finished calculation.", "known_error": "In tests in HSE06 on a few centres, the largest coupling of the atom with the most spin changed by up to 7% in a cell twice as large (5 centres, in SiC, AlN, Si₃N₄ and HfO₂), by up to 3% with a higher cutoff and finer grids (9 centres), and by under 1% when relaxed further (10). In the first two of those tests, weaker couplings changed by up to 11% and 6%. All of those were at the Γ point. For five more centres in smaller cells of InGaZnO₄, In₂O₃ and ZnO, three of them at a mean-value point, the higher cutoff and finer grids changed none by over 4%. In narrower gaps the spin reaches further, and the errors are larger: for Se⁺ in Si, in PBEsol, 512 sites on a mesh changed the nearest Si's coupling by about 20%, and a weaker one by over a factor of two. Each PAW file was tested on a few small radicals or free ions, against all-electron X2C in PySCF in the same functional, with the coupling's operator by our own code. Each isotope below has VASP's error in a for the worst test with s-like spin, and for the worst with pure p or d spin, whose a comes from polarisation alone, where there was such a test. Those errors are percentages of the all-electron HSE06 value, and a positive one lies on the side away from zero. With p or d spin, much of r²SCAN's and PBEsol's difference from HSE06 in a is this error in the core's treatment, so b and the atoms' spins compare the functionals more fairly. The field gradients weren't tested in that way. Quadrupole couplings of B, Zn, Ga, Ge and In may be somewhat off. Searching 61 defects again, with three times the random moves, found a lower state at 7 of their 183 stable charges (4%).", "definitions": "Couplings are for H = S·A·I, with the state's whole spin S, and include the sign of the isotope's magnetic moment. The isotropic part a is the contact term. The axial part b is half of the dipolar principal value of largest size, so an axial tensor has a + 2b along its axis and a − b across it. At g = 2, 28.0 MHz splits a line by 1 mT. Vzz is the electric field gradient's principal value of largest size, and η is |Vxx − Vyy|/|Vzz|. In the methods other than HSE06, b and Vzz are from the principal values whose axes lie nearest to HSE06's. An atom's spin is the net spin, in electrons, of all the space that is nearer to it than to any other atom, so a vacancy's is shared among its neighbours. The parts by angular momentum are those within its PAW sphere, which misses much of a diffuse orbital and can take in some of a neighbour's. Places are in Å from the defect's middle. They and the axes are in the Cartesian frame of the primitive cell below. A small v is a vacancy.", "structure_in_HSE06": {"in_words": "One Cl lies on a 4-fold site of C, with 3 Si at 2.26 to 2.28 Å. A 4-fold site of Si is empty, 1.60 Å from the Cl.", "atoms_as_element_x_y_z_spin": ["Cl 0.65 0.38 -0.27 0.01", "C -0.64 -0.36 2.30 0.02", "C -0.65 -2.30 -0.43 0.13", "C -2.36 0.61 -0.44 0.64", "Si 0.88 2.53 0.37 0.00", "Si 2.64 -0.53 0.38 0.00", "Si 0.86 0.49 -2.54 0.00"]}, "spin_on_all_atoms_by_element": {"HSE06": {"C": 0.95, "Cl": 0.01, "Si": 0.04}, "DD-PBE0": {"C": 0.94, "Cl": 0.01, "Si": 0.05}, "r²SCAN": {"C": 0.96, "Cl": 0.01, "Si": 0.03}, "PBEsol": {"C": 0.91, "Cl": 0.01, "Si": 0.07}, "PBEsol on the mesh": {"C": 0.9, "Cl": 0.01, "Si": 0.08}}, "isotopes": {"³⁵Cl": {"I": "3/2", "γ/2π_MHz/T": 4.177, "Q_barn": -0.0817, "natural_abundance_percent": 75.78, "tests_on_radicals": {"with s-like spin": {"all_electron_a_in_HSE06_MHz": 75.1, "VASP's_error_percent": {"HSE06": 2, "r²SCAN": -10, "PBEsol": 9}}, "with pure p spin": {"all_electron_a_in_HSE06_MHz": -17.0, "VASP's_error_percent": {"HSE06": -28, "r²SCAN": 82, "PBEsol": -97}}, "VASP's_error_in_b_in_HSE06_percent": 0}}, "¹³C": {"I": "1/2", "γ/2π_MHz/T": 10.708, "natural_abundance_percent": 1.07, "tests_on_radicals": {"with s-like spin": {"all_electron_a_in_HSE06_MHz": 288, "VASP's_error_percent": {"HSE06": 1, "r²SCAN": 9, "PBEsol": 5}}, "with pure p spin": {"all_electron_a_in_HSE06_MHz": 83.2, "VASP's_error_percent": {"HSE06": 5, "r²SCAN": 40, "PBEsol": 19}}, "VASP's_error_in_b_in_HSE06_percent": 3}}, "²⁹Si": {"I": "1/2", "γ/2π_MHz/T": -8.465, "natural_abundance_percent": 4.6832, "tests_on_radicals": {"with s-like spin": {"all_electron_a_in_HSE06_MHz": -416, "VASP's_error_percent": {"HSE06": 1, "r²SCAN": -5, "PBEsol": 2}}, "with pure p spin": {"all_electron_a_in_HSE06_MHz": -145, "VASP's_error_percent": {"HSE06": 3, "r²SCAN": -15, "PBEsol": 8}}, "VASP's_error_in_b_in_HSE06_percent": -1}}}, "about_the_shells": "No symmetry was imposed on the runs. The approximate point group has those of the crystal's operations that keep the nearby atoms within 0.07 Å (0.2 Å in a flexible network, if its bonds match), and the main spins and their couplings within 15%, in HSE06 or on a mesh if one was run. Spins and tensors are averaged over it, since the supercell and its k-point often have less symmetry than the defect. Where they split like nuclei by more than that, the group found is too low. A shell is the nuclei of one element that lie about as far from the defect's middle and whose principal values match within about 5% of the largest, by symmetry or by chance. Its values are their mean, and its place, neighbours and axis are those of one of them. Only the defect's own atoms, those with the most spin and the most strongly coupled are given, and none that lies nearly as close to the defect's image in the next cell. The values are for one frozen structure, whose spin can be gathered on fewer atoms than ESR finds. A real centre that hops or tunnels between like distortions shows their average, and one on another of the host's sites may differ.", "approximate_point_group": "C1", "shells": [{"nucleus": "³⁵Cl", "count": 1, "role": "the defect's own", "place_Å": "0.65 0.38 -0.27", "from_the_nearest_atom_with_the_most_spin_Å": 3.02, "neighbours": "3 Si at 2.26 to 2.28 Å", "spin_on_each_atom": {"HSE06": 0.011, "DD-PBE0": 0.012, "r²SCAN": 0.011, "PBEsol": 0.014, "PBEsol on the mesh": 0.014}, "spin_in_its_sphere_in_HSE06": {"p": 0.001, "d": 0.003}, "isotropic_a_MHz": {"HSE06": -4.64, "DD-PBE0": -5.38, "r²SCAN": -3.44, "PBEsol": -5.02, "PBEsol on the mesh": -4.47}, "axial_b_MHz": {"HSE06": 0.78, "DD-PBE0": 0.66, "r²SCAN": 0.73, "PBEsol": 0.4, "PBEsol on the mesh": 0.49}, "principal_values_in_HSE06_MHz": [-5.79, -5.05, -3.09], "axis_of_b_in_HSE06": "1.00 0.01 0.00", "quadrupole_coupling_eQVzz/h_MHz": {"HSE06": 16.6, "DD-PBE0": 16.5, "r²SCAN": 16.2, "PBEsol": 15.9, "PBEsol on the mesh": 16.6}, "η_in_HSE06": 0.18}, {"nucleus": "¹³C", "count": 1, "role": "the one with the most spin in HSE06", "place_Å": "-2.36 0.61 -0.44", "neighbours": "3 Si at 1.83 to 1.84 Å", "spin_on_each_atom": {"HSE06": 0.639, "DD-PBE0": 0.581, "r²SCAN": 0.608, "PBEsol": 0.469, "PBEsol on the mesh": 0.474}, "spin_in_its_sphere_in_HSE06": {"s": 0.025, "p": 0.317}, "isotropic_a_MHz": {"HSE06": 99.2, "DD-PBE0": 83.9, "r²SCAN": 135, "PBEsol": 59.0, "PBEsol on the mesh": 63.3}, "core's_part_of_a_in_HSE06_MHz": -64.2, "axial_b_MHz": {"HSE06": 55.9, "DD-PBE0": 51.5, "r²SCAN": 55.2, "PBEsol": 41.1, "PBEsol on the mesh": 41.1}, "principal_values_in_HSE06_MHz": [211, 43.4, 43.1], "axis_of_b_in_HSE06": "0.79 -0.53 0.32"}, {"nucleus": "¹³C", "count": 1, "place_Å": "-0.65 -2.30 -0.43", "from_the_nearest_atom_with_the_most_spin_Å": 3.37, "neighbours": "3 Si at 1.79 to 1.80 Å", "spin_on_each_atom": {"HSE06": 0.126, "DD-PBE0": 0.164, "r²SCAN": 0.151, "PBEsol": 0.216, "PBEsol on the mesh": 0.175}, "spin_in_its_sphere_in_HSE06": {"s": 0.006, "p": 0.067}, "isotropic_a_MHz": {"HSE06": 26.3, "DD-PBE0": 29.7, "r²SCAN": 36.0, "PBEsol": 32.9, "PBEsol on the mesh": 27.5}, "core's_part_of_a_in_HSE06_MHz": -13.6, "axial_b_MHz": {"HSE06": 12.1, "DD-PBE0": 15.4, "r²SCAN": 14.4, "PBEsol": 19.2, "PBEsol on the mesh": 15.4}, "principal_values_in_HSE06_MHz": [50.5, 14.2, 14.1], "axis_of_b_in_HSE06": "-0.21 0.95 0.24"}, {"nucleus": "²⁹Si", "count": 1, "place_Å": "-2.19 2.28 0.29", "from_the_nearest_atom_with_the_most_spin_Å": 1.83, "neighbours": "4 C at 1.83 to 1.90 Å", "spin_on_each_atom": {"HSE06": 0.007, "DD-PBE0": 0.008, "r²SCAN": 0.004, "PBEsol": 0.011, "PBEsol on the mesh": 0.011}, "spin_in_its_sphere_in_HSE06": {"s": -0.004, "p": -0.007, "d": 0.011}, "isotropic_a_MHz": {"HSE06": 33.6, "DD-PBE0": 29.1, "r²SCAN": 31.6, "PBEsol": 21.3, "PBEsol on the mesh": 18.7}, "axial_b_MHz": {"HSE06": 0.95, "DD-PBE0": 0.8, "r²SCAN": 0.86, "PBEsol": 0.43, "PBEsol on the mesh": 0.38}, "principal_values_in_HSE06_MHz": [35.5, 33.3, 31.9], "axis_of_b_in_HSE06": "0.80 -0.54 0.26"}, {"nucleus": "²⁹Si", "count": 1, "place_Å": "-2.21 0.51 -2.27", "from_the_nearest_atom_with_the_most_spin_Å": 1.84, "neighbours": "4 C at 1.84 to 1.90 Å", "spin_on_each_atom": {"HSE06": 0.013, "DD-PBE0": 0.013, "r²SCAN": 0.01, "PBEsol": 0.015, "PBEsol on the mesh": 0.016}, "spin_in_its_sphere_in_HSE06": {"s": -0.003, "p": -0.007, "d": 0.012}, "isotropic_a_MHz": {"HSE06": 28.8, "DD-PBE0": 24.7, "r²SCAN": 26.8, "PBEsol": 17.7, "PBEsol on the mesh": 17.8}, "axial_b_MHz": {"HSE06": -1.25, "DD-PBE0": -1.11, "r²SCAN": -1.19, "PBEsol": -0.92, "PBEsol on the mesh": -1.1}, "principal_values_in_HSE06_MHz": [31.2, 28.9, 26.3]}, {"nucleus": "²⁹Si", "count": 1, "place_Å": "-3.72 -0.40 0.27", "from_the_nearest_atom_with_the_most_spin_Å": 1.84, "neighbours": "4 C at 1.84 to 1.90 Å", "spin_on_each_atom": {"HSE06": 0.003, "DD-PBE0": 0.004, "r²SCAN": 0.001, "PBEsol": 0.006, "PBEsol on the mesh": 0.006}, "spin_in_its_sphere_in_HSE06": {"s": -0.003, "p": -0.009, "d": 0.009}, "isotropic_a_MHz": {"HSE06": 29.6, "DD-PBE0": 25.3, "r²SCAN": 27.7, "PBEsol": 18.5, "PBEsol on the mesh": 19.0}, "axial_b_MHz": {"HSE06": 0.51, "DD-PBE0": 0.36, "r²SCAN": 0.4, "PBEsol": 0.2, "PBEsol on the mesh": 0.21}, "principal_values_in_HSE06_MHz": [30.7, 29.4, 28.8], "axis_of_b_in_HSE06": "0.99 0.09 -0.09"}, {"nucleus": "¹³C", "count": 1, "place_Å": "-3.72 3.18 -0.35", "from_the_nearest_atom_with_the_most_spin_Å": 2.91, "neighbours": "4 Si at 1.88 to 1.90 Å", "spin_on_each_atom": {"HSE06": 0.052, "DD-PBE0": 0.053, "r²SCAN": 0.054, "PBEsol": 0.056, "PBEsol on the mesh": 0.045}, "spin_in_its_sphere_in_HSE06": {"s": 0.003, "p": 0.032}, "isotropic_a_MHz": {"r²SCAN": 19.0, "PBEsol": 10.9, "PBEsol on the mesh": 15.2}, "core's_part_of_a_in_HSE06_MHz": -6.5, "axial_b_MHz": {"HSE06": 6.11, "DD-PBE0": 6.28, "r²SCAN": 6.43, "PBEsol": 6.37, "PBEsol on the mesh": 4.91}, "principal_values_in_HSE06_MHz": [27.9, 9.57, 9.51], "axis_of_b_in_HSE06": "-0.61 0.79 -0.05"}, {"nucleus": "¹³C", "count": 1, "place_Å": "-5.28 0.50 -0.35", "from_the_nearest_atom_with_the_most_spin_Å": 2.93, "neighbours": "4 Si at 1.87 to 1.90 Å", "spin_on_each_atom": {"HSE06": 0.029, "DD-PBE0": 0.028, "r²SCAN": 0.029, "PBEsol": 0.027, "PBEsol on the mesh": 0.029}, "spin_in_its_sphere_in_HSE06": {"s": 0.003, "p": 0.016}, "isotropic_a_MHz": {"HSE06": 15.0, "DD-PBE0": 13.3, "r²SCAN": 15.8, "PBEsol": 11.0, "PBEsol on the mesh": 12.4}, "core's_part_of_a_in_HSE06_MHz": -3.06, "axial_b_MHz": {"HSE06": 3.23, "DD-PBE0": 3.09, "r²SCAN": 3.29, "PBEsol": 2.84, "PBEsol on the mesh": 3.02}, "principal_values_in_HSE06_MHz": [21.5, 11.9, 11.7], "axis_of_b_in_HSE06": "0.97 -0.22 0.06"}], "agreement_between_methods": {"about": "Each is against HSE06. The overlap is 1 − Σ|s − s′|/Σ(|s| + |s′|) over all atoms, and is 1 where their spins are the same. The counts and the mean are over the shells above that have a principal value of 5 MHz or more in HSE06, and the mean is of the changes' sizes, in the principal value whose axis lies nearest to that of HSE06's largest.", "DD-PBE0": {"overlap_of_the_atoms'_spins": 0.94, "shells_with_the_same_sign_of_a": "8 of 8", "same_strongest_shell": true, "mean_change_in_the_largest_principal_value_percent": 13}, "r²SCAN": {"overlap_of_the_atoms'_spins": 0.96, "shells_with_the_same_sign_of_a": "8 of 8", "same_strongest_shell": true, "mean_change_in_the_largest_principal_value_percent": 13}, "PBEsol": {"overlap_of_the_atoms'_spins": 0.83, "shells_with_the_same_sign_of_a": "8 of 8", "same_strongest_shell": true, "mean_change_in_the_largest_principal_value_percent": 28}}, "host_crystal": {"space_group": "P6_3mc", "primitive_cell_Å": ["3.0779 0.0000 0.0000", "-1.5390 2.6655 0.0000", "0.0000 0.0000 10.0772"], "supercell_matrix": [[0, 4, 0], [2, -1, -1], [-5, -2, 0]], "nearest_image_Å": 12.3}, "run_times": ["a rough start in PBEsol or PBEsol+U, an HSE06 relaxation, and the couplings in HSE06 and then in the three other methods, and in PBEsol on a mesh, in VASP (159 atoms): 3,128 s on 16 vCPUs (AMD EPYC)."]}